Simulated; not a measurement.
{"formula": "C18H18Eu2N2O22", "space_group": "P-1", "property": "relaxed structure and formation energy", "method": {"name": "r²SCAN+rVV10", "program": "dft", "known_error": "On molecular and organic crystals with hydrogen in our tests, none with a Hubbard U, it put 14 formation energies 0.1 eV per atom below their measured enthalpies, and made volumes 5% too small, on average. Its competing phases and elements may have used any of our builds. Put on one zero, their energies agreed within 0.13 meV per atom in nine of ten, but about one magnetic run in fifty ended in another state."}, "notes": ["The hull is built from a list of measured and predicted phases of these elements, in the same method. Most of those were relaxed by a learned potential and then loosely by DFT, which in a few left the potential's cell as it was.", "The formula unit of a net moment is EuC₉O₁₁NH₉.", "The formation energy leaves out zero-point energy, which matters with so much hydrogen, and in our tests those of compounds rich in N–H bonds lay 0.06 to 0.19 eV per atom below their measured enthalpies.", "An organic compound can lie far above the hull and still keep, since its bonds change only over high barriers.", "The groups are judged by their atoms' distances, and leave out bonds to metals.", "A label such as H1 counts that element's sites, in the structure's order.", "Our list of phases has no other structure of this formula, so none was compared.", "r²SCAN puts Eu's filled 4f levels too high, which narrows the gap of a compound of divalent Eu or closes it, and its volume can be 5% too small. It also binds trivalent Eu too weakly, by about 0.6 eV for each Eu atom beyond its usual error, in our test against measurement.", "Beside the open 4f shell of trivalent Ce, Eu or Yb, the gap in r²SCAN+rVV10 usually opens at the 4f levels, and was 4 to 8 times too narrow in our tests on five oxides.", "r²SCAN+rVV10 can choose the wrong magnetic order, or give one to a crystal that really has none."], "caution": "Some of these results are doubtful; see the notes after them.", "structure": {"cell": {"a": 7.596, "b": 8.03, "c": 10.493, "alpha": 104.2, "beta": 101.05, "gamma": 92.85}, "sites": [["N", "2i", 0.163, 0.1138, 0.1783], ["H", "2i", 0.1258, 0.1281, 0.2723], ["H", "2i", 0.1379, 0.3701, 0.1865], ["H", "2i", 0.1847, 0.8558, 0.1684], ["H", "2i", 0.2646, 0.6775, 0.9701], ["H", "2i", 0.3291, 0.059, 0.8526], ["H", "2i", 0.302, 0.6048, 0.3464], ["H", "2i", 0.3129, 0.6061, 0.2001], ["H", "2i", 0.3812, 0.6928, 0.7793], ["H", "2i", 0.4623, 0.6936, 0.6524], ["Eu", "2i", 0.3028, 0.3168, 0.6282], ["C", "2i", 0.009, 0.0011, 0.4285], ["C", "2i", 0.0472, 0.5008, 0.4407], ["C", "2i", 0.1778, 0.2516, 0.1302], ["C", "2i", 0.2014, 0.9563, 0.1179], ["C", "2i", 0.2416, 0.2349, 0.0127], ["C", "2i", 0.258, 0.931, 0.9963], ["C", "2i", 0.2724, 0.3908, 0.9624], ["C", "2i", 0.2814, 0.0746, 0.9456], ["C", "2i", 0.477, 0.9526, 0.5521], ["O", "2i", 0.0446, 0.4694, 0.6621], ["O", "2i", 0.0581, 0.1257, 0.6662], ["O", "2i", 0.094, 0.1365, 0.4205], ["O", "2i", 0.2103, 0.472, 0.4559], ["O", "2i", 0.2278, 0.5315, 0.0266], ["O", "2i", 0.2901, 0.7774, 0.9276], ["O", "2i", 0.3434, 0.3735, 0.8622], ["O", "2i", 0.3588, 0.6686, 0.2943], ["O", "2i", 0.385, 0.0258, 0.6316], ["O", "2i", 0.4376, 0.6224, 0.7121], ["O", "2i", 0.4637, 0.1919, 0.4519]], "relaxed_in": "r²SCAN+rVV10", "before_relaxation": {"source": "a measured one from the Crystallography Open Database", "space_group": "P-1", "cell": {"a": 7.591, "b": 8.097, "c": 10.671, "alpha": 103.49, "beta": 98.59, "gamma": 92.24}, "sites": [["N", "2i", 0.1745, 0.1119, 0.1836], ["H", "2i", 0.145, 0.122, 0.257], ["H", "2i", 0.1631, 0.354, 0.1818], ["H", "2i", 0.1934, 0.8631, 0.159], ["H", "2i", 0.2713, 0.7035, 0.9698], ["H", "2i", 0.3082, 0.0552, 0.8639], ["H", "2i", 0.321, 0.624, 0.333], ["H", "2i", 0.332, 0.607, 0.206], ["H", "2i", 0.374, 0.664, 0.76], ["H", "2i", 0.437, 0.681, 0.654], ["Eu", "2i", 0.297, 0.3109, 0.6265], ["C", "2i", 0.0146, 0.0029, 0.4303], ["C", "2i", 0.0536, 0.5035, 0.4431], ["C", "2i", 0.1887, 0.2479, 0.1353], ["C", "2i", 0.2046, 0.9541, 0.1205], ["C", "2i", 0.242, 0.2295, 0.0146], ["C", "2i", 0.2525, 0.9283, 0.9978], ["C", "2i", 0.2687, 0.3846, 0.961], ["C", "2i", 0.2733, 0.0691, 0.9454], ["C", "2i", 0.4745, 0.9521, 0.5511], ["O", "2i", 0.0274, 0.4519, 0.6525], ["O", "2i", 0.0549, 0.1147, 0.6627], ["O", "2i", 0.1111, 0.1314, 0.4251], ["O", "2i", 0.212, 0.4644, 0.4564], ["O", "2i", 0.2395, 0.5258, 0.0307], ["O", "2i", 0.2803, 0.7743, 0.9269], ["O", "2i", 0.3197, 0.3624, 0.853], ["O", "2i", 0.3731, 0.6652, 0.2907], ["O", "2i", 0.3889, 0.0283, 0.6343], ["O", "2i", 0.4123, 0.6139, 0.7043], ["O", "2i", 0.4752, 0.1961, 0.458]]}}, "values": {"formation_energy_eV_per_atom": -1.003, "energy_above_hull_meV_per_atom": 115, "cohesive_energy_eV_per_atom": 5.16, "band_gap_eV": 0.5, "gap_is_direct": true, "least_direct_gap_eV": 0.5, "density_g_per_cm3": 2.52, "volume_Å3_per_atom": 9.77, "magnetic_order": "ferromagnetic", "kind_of_order_is_decided_in_this_method": false, "net_moment_μB_per_formula_unit": 6.0, "covalent_groups_of_non_metals_per_formula_unit": {"C6H5NO3": 2, "H2O": 4, "C2O4": 3}, "dimensions_of_bonding": 2, "is_polar": false, "nearest_neighbours_Å": {"H–O": 0.97, "N–H": 1.06, "H–C": 1.08, "C–O": 1.24, "C–C": 1.39, "Eu–O": 2.34}, "neighbours": {"N": "1 H at 1.06 Å and 2 C at 1.33 and 1.34 Å (C–N–C 124°)", "H1": "1 N at 1.06 Å, facing 1 O at 1.60 Å (N–H···O 172°)", "H2, H3 and H5": "1 C at 1.08 to 1.09 Å", "H4": "1 O at 1.04 Å, facing 1 O at 1.47 Å (O–H···O 178°)", "H6, H7 and H8": "1 O at 0.97 to 0.98 Å, facing 1 O at 1.75 to 1.94 Å (O–H···O 164 to 175°)", "H9": "1 O at 0.98 Å, facing 1 O at 1.74 Å (O–H···O 172°)", "Eu": "9 O at 2.34 to 2.53 Å", "C1, C2, C7 and C9": "2 O at 1.24 to 1.27 Å (125 to 126° apart) and 1 C at 1.50 to 1.56 Å", "C3 and C4": "1 H at 1.08 Å, 1 N at 1.33 to 1.34 Å and 1 C at 1.39 Å (N–C–C 119°)", "C5": "3 C (2 at 1.39 and 1 at 1.50 Å)", "C6": "1 O at 1.33 Å and 2 C at 1.39 and 1.40 Å", "C8": "1 H at 1.09 Å and 2 C at 1.39 and 1.40 Å (C–C–C 120°)", "O1, O2, O3, O4, O7, O9 and O11": "1 C at 1.24 to 1.27 Å and 1 Eu at 2.34 to 2.50 Å", "O5": "1 C at 1.26 Å", "O6": "1 H at 1.04 Å and 1 C at 1.33 Å", "O8 and O10": "2 H at 0.97 to 0.98 Å (105 to 107° apart) and 1 Eu at 2.49 to 2.53 Å"}, "lowest_mixture_of_other_formulas": [{"formula": "NH4HCO3", "space_group": "Pccn", "share_of_atoms": 0.323, "formation_energy_eV_per_atom": -0.965, "structure_is_from": "the Materials Project"}, {"formula": "Eu2(CO3)3", "space_group": "C2", "share_of_atoms": 0.226, "formation_energy_eV_per_atom": -2.217, "structure_is_by_analogy": true}, {"formula": "H2O", "space_group": "R-3", "share_of_atoms": 0.194, "formation_energy_eV_per_atom": -1.067, "structure_is_from": "the Materials Project"}, {"formula": "C", "share_of_atoms": 0.185}, {"formula": "CO2", "space_group": "Pa-3", "share_of_atoms": 0.073, "formation_energy_eV_per_atom": -1.384, "structure_is_from": "the Materials Project"}], "energy_above_that_mixture_meV_per_atom": 115}, "measured": ["Measured at 153 K: a = 7.591 Å, b = 8.097 Å, c = 10.671 Å, α = 103.49°, β = 98.59° and γ = 92.24° (Xu et al., Acta Crystallographica E, 2013; COD 2237886). The relaxed volume is 3.6% smaller. In the measured cell, the relaxed fractional coordinates put every atom but H within 0.20 Å of its measured place, and every H within 0.29 Å. A measured place of H is often rough, above all where it was found with X-rays, which hardly see H and put it too near the atom that it is bonded to."], "notes_on_the_results": {"notes": ["DFT reaches this structure both by itself and after a learned potential has taken the relaxation's first steps. No distortion of lower symmetry was looked for, except any that an order of spins or orbitals brings, so the crystal may be unstable against one.", "The lowest orders that were compared lie within 1 meV per magnetic atom of each other, so in this method the crystal would order only below about 10 K, if at all, unless other pairs of spins couple more strongly.", "The strongest bonds, judged by their lengths, form layers, and the shortest contact between those is H–O at 1.60 Å. Between atoms other than H it is N–O at 2.66 Å.", "The formation energy is relative to N₂ molecules, H₂ molecules, distorted bcc Eu (antiferromagnetic in r²SCAN+rVV10), graphite and O₂ molecules.", "Its Eu has a moment of about 6 μB, which marks it as trivalent, or nearly so. The real trivalent ion has no moment in its ground state, since its orbital moment, which is left out here, cancels its spin. r²SCAN+rVV10 also puts its one empty majority-spin 4f level at or just above the Fermi level, which closes any real gap or makes it far too narrow.", "The magnetic order is undecided, since the lowest states are too close to rank with confidence.", "The band gap is direct, at Γ. Both edges of the gap belong to the majority spin. The conduction bands are as low at the zone-boundary point k = (0, 0, 0.5), to within 0.01 eV. Here k is in the reciprocal axes of the conventional cell."]}, "run_times": {"relaxation_and_ground_state": ["The learned potential PET-OMat, first guess at the structure, which DFT may not use (62 atoms): 37 s on 4 vCPUs (Intel Xeon).", "r²SCAN+rVV10 single point, 25 runs (spin-polarised): from 21 s (62 atoms, 18 k-points) to 91 s (62 atoms, 96 k-points) on 16 vCPUs (AMD EPYC), summing to 17 min.", "r²SCAN+rVV10 relaxation, 6 runs (spin-polarised): from 47 s (62 atoms, 40 k-points, 2 steps) to 2.1 min (62 atoms, 32 k-points, 12 steps) on 16 vCPUs (AMD EPYC), summing to 7.8 min.", "r²SCAN+rVV10 single point with band energies, 2 runs (62 atoms, 80 k-points, spin-polarised): 67 s (bands at 14 k-points) and 3.0 min (bands at 154 k-points) on 16 vCPUs (AMD EPYC).", "Together these used 7.6 vCPU-hours."]}}